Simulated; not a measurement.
{"formula": "SmOBr", "space_group": "P4/nmm", "property": "orbital make-up of the electronic states", "method": {"name": "r²SCAN+rVV10, with Löwdin's projections of the states", "program": "our DFT code", "known_error": "In our tests on 61 crystals, our DFT code and VASP agreed within 0.05 eV on a centre and 1 point on a share nine times in ten, but another choice of orbitals often changes a share by 10 to 60% of itself, and typically moves a centre by 0.1 eV, or by 0.3 for an early metal's d and 0.7 for a metal's p."}, "notes": ["Our DFT code projects the states on free atoms' orbitals, made orthogonal by Löwdin's method, and our own script averages over energy, so counts and shares are approximate.", "A shell's centre is the mean energy of the middle 80% of its filled states, over all its element's atoms, and its marks are the means around their 10% and 90% points. Its count includes its share of the bonds, so a formally empty shell has one too.", "What a shell has below the lowest energy that is counted, as in the 2s bands of N, O and F, is left out, so its count can be short.", "Energies are from the valence-band top, and states are counted down to −12 eV. A shell may have gaps between its marks, so its centre is a mean and needn't be a level. Weight in a distant band can pull a mark far out, and the centre too.", "The shares of the highest filled and the lowest empty state are means over any states that are degenerate with them. Those within 0.3 eV can differ, since a flatter band nearby can outweigh that state.", "The rest of the states lies in shells that aren't named, such as most elements' outer s, or in no orbital, as between the atoms. At the lowest empty state it is so large that the named shells are a poor description. Most metals' empty p shells aren't projected on, so their neighbours' counts and shares take in part of that weight.", "The d shell of Sm is wide enough to take in part of the neighbours' states, so its weight in the filled states can be too high.", "These states are calculated without spin–orbit coupling, which would split Br 4p.", "The remaining notes are on the crystal's structure and ground state.", "Sm is calculated as trivalent, with its 4f electrons held in the core, so their moment and levels are left out. Its PAW file is pslibrary's, regenerated with an added f projector that was set by agreement with VASP.", "Sm's empty 4f level may really lie below the conduction band, and narrow the gap.", "The gap in r²SCAN+rVV10 is usually too narrow, unless a real 4f level lies inside it."], "structure": {"origin_choice": 2, "cell": {"a": 3.94, "c": 7.909}, "sites": [["Sm", "2c", 0.25, 0.25, 0.1479], ["O", "2a", 0.75, 0.25, 0], ["Br", "2c", 0.25, 0.25, 0.6531]], "relaxed_in": "r²SCAN+rVV10", "starting_structure": "a measured one from the Crystallography Open Database"}, "values": {"filled_shells": {"Sm 5d": {"electrons_per_atom": 1.3, "centre_eV": -2.31, "lower_mark_eV": -3.2, "upper_mark_eV": -1.0}, "O 2p": {"electrons_per_atom": 4.8, "centre_eV": -1.75, "lower_mark_eV": -3.0, "upper_mark_eV": -0.5}, "Br 4p": {"electrons_per_atom": 5.4, "centre_eV": -1.5, "lower_mark_eV": -2.9, "upper_mark_eV": -0.4}}, "shares_within_0.3_eV_of_the_valence_band_top_percent": {"Br 4p": 61, "O 2p": 36, "Sm 5d": 1, "the rest": 2}, "shares_within_0.3_eV_of_the_conduction_band_bottom_percent": {"Sm 5d": 73, "O 2p": 6, "Br 4p": 1, "the rest": 21}, "shares_of_the_highest_filled_state_percent": {"Br 4p": 75, "O 2p": 21, "Sm 5d": 1, "the rest": 3}, "shares_of_the_lowest_empty_state_percent": {"Sm 5d": 49, "O 2p": 9, "the rest": 41}}, "ground_state": {"method": "r²SCAN+rVV10", "program": "our DFT code", "energy_above_hull_meV_per_atom": 0, "magnetic_order_without_4f_moments": "none"}, "run_times": {"this_property": ["Our DFT code, r²SCAN+rVV10 single point with density of states (6 atoms, 196 k-points, 1,372-point k-mesh for the density of states): 7 s on 16 vCPUs (AMD EPYC)."]}}